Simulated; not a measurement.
{"formula": "ZrSi2", "space_group": "Pnma", "property": "Bader charges", "method": {"name": "r²SCAN, with Bader's analysis of the density", "program": "our DFT code", "known_error": "In our tests on over 100 crystals, our DFT code's and VASP's mean charges of an element differed by 0.01 e in the median, and by about 0.3 e at most, in perchlorates, where our DFT code's match a calculation with all the electrons."}, "notes": ["Sites are numbered by element in the order of the structure's list, and are given only where an element's atoms differ by 0.05 e or more.", "A Bader charge is not an oxidation state: in a salt it's usually smaller, and in an alloy it also counts how the atoms share the space.", "Our own script averages the atoms' charges, and gives any maximum of the density on a bond between two like atoms of a non-metal or metalloid to those atoms.", "Electrons between the atoms, as in an electride, count as an atom's unless the density has a maximum there."], "values": {"mean_charges_e": {"Zr": 1.47, "Si": -0.73}, "charges_of_unlike_sites_e": {"Si1": -0.53, "Si2": -0.93}, "mean_basin_volumes_Å3": {"Zr": 14.0, "Si": 18.5}}, "structure": {"cell": {"a": 6.112, "b": 3.624, "c": 9.214}, "sites": [["Zr", "4c", 0.1674, 0.25, 0.129], ["Si", "4c", 0.1279, 0.25, 0.4368], ["Si", "4c", 0.167, 0.25, 0.8243]], "relaxed_in": "r²SCAN", "starting_structure": "a calculated one from the Alexandria database"}, "ground_state": {"method": "r²SCAN", "program": "our DFT code", "energy_above_hull_meV_per_atom": 64, "magnetic_order": "none"}, "notes_on_the_results": {"notes": ["The remaining notes are on the crystal's structure and ground state.", "The crystal lies 64 meV per atom above another structure of this formula, a measured one (COD 1532424) in space group Cmcm."]}, "run_times": {"this_property": ["Our DFT code, r²SCAN single point with Bader charges (12 atoms, 432 k-points): 30 s on 4 vCPUs (Intel Xeon)."]}}